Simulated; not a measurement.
{"formula": "Zr5MnSb2", "space_group": "I4/mcm", "property": "altermagnetism and spin splitting", "method": {"name": "r²SCAN", "program": "dft", "known_error": "Its classing of a given order agreed with a second analysis for all 137 antiferromagnets in our tests, so it is as sure as the calculated order and structure."}, "notes": ["The values leave out spin–orbit coupling.", "The remaining notes are on the crystal's structure and ground state.", "r²SCAN can give a metal moments that are too large, or that the real one lacks, and can choose the wrong order."], "structure": {"cell": {"a": 11.17, "c": 5.524}, "sites": [["Zr", "4b", 0, 0.5, 0.25], ["Zr", "16k", 0.0767, 0.2123, 0], ["Mn", "4a", 0, 0, 0.25], ["Sb", "8h", 0.1625, 0.6625, 0]], "relaxed_in": "r²SCAN", "starting_structure": "a calculated one, made by putting other elements into a structure from the Materials Project or the Crystallography Open Database and relaxing it with the learned potential PET-OMat"}, "values": {"is_altermagnet": false, "largest_spin_moment_within_a_sphere_μB": 3.53}, "ground_state": {"method": "r²SCAN", "program": "dft", "energy_above_hull_meV_per_atom": 4, "magnetic_order": "antiferromagnetic"}, "notes_on_the_results": {"notes": ["In the calculated order, spins are opposed in all of the Mn–Mn pairs at 2.76 Å. The real crystal's pattern can be another.", "It isn't an altermagnet, since a translation takes one spin's atoms to the other's, which makes the two spins' bands the same at every k-point. None of the orders that were searched is one.", "The remaining notes are on the crystal's structure and ground state.", "Against the structure on which the magnetic orders were first compared, the lowest one's relaxation shifts atoms by up to 0.04 Å."]}}